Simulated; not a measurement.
{"formula": "DyRuGa3", "space_group": "Pm-3m", "property": "electric field gradients and quadrupole couplings", "method": {"name": "r²SCAN", "program": "our DFT code", "known_error": "In our tests on 74 crystals, 83 quadrupole couplings of various elements lay typically 10% from the measured ones, and within 25% four times in five, though small ones can be far off."}, "notes": ["The gradients are for atoms at rest. Vzz is the tensor's principal value of largest size. A coupling is the size of eQVzz/h, for the isotope's tabulated quadrupole moment Q (Stone, IAEA, INDC(NDS)-0833, 2021). A site's number counts its element's sites in the structure's order.", "In our tests on five metals of lanthanides with 4f in the core, each relaxed in both codes, our DFT code's and VASP's gradients at atoms other than the lanthanide and Pt differed by up to a quarter, and small ones and their asymmetries by more.", "Any hyperfine field from the 4f moments of Dy is left out.", "The remaining notes are on the crystal's structure and ground state.", "Dy is calculated as trivalent, with its 4f electrons held in the core, so their moment and levels are left out. Its PAW file is pslibrary's, regenerated with an added f projector that was set by agreement with VASP."], "caution": "Some of these results are doubtful; see the notes after them.", "structure": {"cell": {"a": 6.374}, "sites": [["Dy", "3c", 0, 0.5, 0.5], ["Ru", "3d", 0.5, 0, 0], ["Ga", "1b", 0.5, 0.5, 0.5], ["Ga", "8g", 0.21, 0.21, 0.21]], "relaxed_in": "r²SCAN", "starting_structure": "a calculated one from the Materials Project"}, "values": {"sites": {"Dy": {"Vzz_1e21_V_per_m2": null}, "Ru": {"Vzz_1e21_V_per_m2": 3.0, "asymmetry": 0.0, "isotope": "101Ru", "quadrupole_coupling_size_MHz": 33.4, "highest_NQR_line_MHz": 10.0}, "Ga1": {"Vzz_1e21_V_per_m2": 0.0}, "Ga2": {"Vzz_1e21_V_per_m2": 11.0, "asymmetry": 0.0, "Vzz_axis": "along ⟨111⟩", "isotope": "69Ga", "quadrupole_coupling_size_MHz": 45.5, "highest_NQR_line_MHz": 22.7}}}, "ground_state": {"method": "r²SCAN", "program": "our DFT code", "energy_above_hull_meV_per_atom": 3, "magnetic_order_without_4f_moments": "none"}, "notes_on_the_results": {"notes": ["In 10²¹ V/m², Vzz comes out as +17.5 (asymmetry 0.00) at Dy. That isn't given as a value, since the 4f electrons are frozen as a round shell, which leaves out their own gradient.", "By Löwdin's projections, Ga2's p orbital along the axis of Vzz holds 0.60 electrons, and the two across it 0.77 each on average. These counts move charge from anions to cations, so they compare only between sites with like neighbours, and to about 0.03 electron. In our tests an imbalance of under 0.2 electron followed the gradient poorly.", "At Ru, a coarser mesh of k-points may change the gradient by up to a quarter, or by 0.04 × 10²¹ V/m² where it is small."]}, "run_times": {"this_property": ["Our DFT code, r²SCAN single point with electric field gradients, 2 runs (15 atoms): 21 s (500 k-points) and 26 s (686 k-points) on 4 vCPUs (AMD EPYC).", "Our DFT code, r²SCAN single point (15 atoms, 500 k-points): 32 s on 4 vCPUs (AMD EPYC).", "Together these used 5.3 vCPU-minutes."]}}